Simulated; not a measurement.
{"formula": "Li4Ra3As4", "space_group": "Immm", "property": "electric field gradients and quadrupole couplings", "method": {"name": "r²SCAN+rVV10", "program": "dft", "known_error": "In our tests on 74 crystals, 83 quadrupole couplings of various elements lay typically 10% from the measured ones, and within 25% four times in five, though small ones can be far off."}, "notes": ["The gradients are for atoms at rest. Vzz is the tensor's principal value of largest size. A coupling is the size of eQVzz/h, for the isotope's tabulated quadrupole moment Q (Stone, IAEA, INDC(NDS)-0833, 2021). A site's number counts its element's sites in the structure's order.", "We haven't compared a gradient at Ra1 and Ra2 with measurement, so the known error doesn't cover it.", "The values leave out spin–orbit coupling.", "The remaining notes are on the crystal's structure and ground state.", "Nearly all the compounds of Ra from which the hull is built are copies of like elements' compounds, so a missing competing phase is likelier than usual."], "caution": "The crystal's structure or ground state is in some doubt; see the notes after the results.", "structure": {"cell": {"a": 4.808, "b": 7.289, "c": 16.117}, "sites": [["Li", "8l", 0, 0.306, 0.3206], ["Ra", "2a", 0, 0, 0], ["Ra", "4j", 0.5, 0, 0.3689], ["As", "4h", 0, 0.1714, 0.5], ["As", "4i", 0, 0, 0.2129]], "relaxed_in": "r²SCAN+rVV10", "starting_structure": "a guess, made by putting other elements into another crystal's structure, with its cell estimated from like compounds, by learned potentials and a fit to DFT's volumes"}, "values": {"sites": {"Li": {"Vzz_1e21_V_per_m2": 0.096, "asymmetry": 0.1, "isotope": "7Li", "quadrupole_coupling_size_MHz": 0.093, "highest_NQR_line_MHz": 0.047}, "Ra1": {"Vzz_1e21_V_per_m2": 17.4, "asymmetry": 0.76}, "Ra2": {"Vzz_1e21_V_per_m2": 16.8, "asymmetry": 0.57}, "As1": {"Vzz_1e21_V_per_m2": 29.5, "asymmetry": 0.33, "Vzz_axis": "along b (towards a neighbouring As)", "isotope": "75As", "quadrupole_coupling_size_MHz": 222, "highest_NQR_line_MHz": 113}, "As2": {"Vzz_1e21_V_per_m2": -5.05, "asymmetry": 0.25, "Vzz_axis": "along c", "isotope": "75As", "quadrupole_coupling_size_MHz": 38.0, "highest_NQR_line_MHz": 19.2}}}, "ground_state": {"method": "r²SCAN+rVV10", "program": "dft", "energy_above_hull_meV_per_atom": 11, "magnetic_order": "none"}, "notes_on_the_results": {"notes": ["By Löwdin's projections, As1's p orbital along the axis of Vzz holds 0.95 electrons, and the two across it 1.44 each on average; As2's p orbital along the axis of Vzz holds 1.46 electrons, and the two across it 1.46 each on average. These counts move charge from anions to cations, so they compare only between sites with like neighbours, and to about 0.03 electron. In our tests such counts followed large changes of a gradient, but not always those of about 10%.", "The remaining notes are on the crystal's structure and ground state.", "In r²SCAN+rVV10, a gap as narrow as this crystal's is often half the real one, or less."]}, "run_times": {"this_property": ["r²SCAN+rVV10 single point with electric field gradients (11 atoms, 135 k-points): 41 s on 4 vCPUs (Intel Xeon).", "r²SCAN+rVV10 single point (11 atoms, 135 k-points): 64 s on 4 vCPUs (Intel Xeon).", "Together these used 7.0 vCPU-minutes."]}}